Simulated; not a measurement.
{"fragment": "Al(CH3CH(CH2)CH3)F", "formula": "AlC4H9F", "abbreviations": {"CH3CH(CH2)CH3": "isobutyl, C4H9"}, "face": "NiAl(100)", "about": "Part of a network of reactions for the thermal atomic layer deposition of NiAl on itself. The slab was cut from the crystal at rev-vdW-DF2's lattice (a = 2.881 Å), and is 8.6 Å thick, with its lowest 57% of atoms held and Al outermost. In rev-vdW-DF2 its surface energy is 26% above that of the lowest face that was tried, (110), at chemical potentials midway between those of the film's equilibria with its two neighbouring solids. In rev-vdW-DF2's tests of this slab with Cl, CO and an adatom, a finer k-mesh than the energies' moved an energy of adsorption by up to 0.02 eV (1.4%), a wider cell (where the site was the same) by 0.007 eV (0.4%), and more held layers by 0.03 eV (1.9%), where the percentages are of those energies' mean size.", "method": "Plane-wave PAW DFT. rev-vdW-DF2 made the structures and vibrations, from starts that learned potentials proposed, and r²SCAN+rVV10, optB88-vdW and RPBE are single points on those structures. optB88-vdW is close kin to rev-vdW-DF2, so their agreement shows little, and RPBE has no dispersion, so it binds large fragments too weakly. A star marks what is adsorbed. Each fragment is alone in its cell on a clean face, where a film that grows is crowded and rough. Energies are electronic, with no zero-point energy unless they say so. The slab is Al48Ni36, with its lowest 48 atoms held, in a cell of 1.00 nm² by 27.5 Å, with a dipole correction. Its k-mesh is 2×2 shifted for structures and 3×3 shifted for energies, which are extrapolated from a Gaussian smearing of 0.2 eV. Each energy had a search for lower electronic states. rev-vdW-DF2's also tested for a magnet, and the other methods have spin only where it found one. Free molecules and solids were relaxed in rev-vdW-DF2 too, in cells and meshes of their own, and each method has one cutoff for them and the slab. Atoms count as bonded within 1.22 times the sum of their covalent radii plus 0.1 Å, and hollows of different stacking aren't told apart. Wavenumbers are with the slab held still, so by the reduced mass the stretch of a bond to one of its atoms is too low, by up to about half where that atom is much the lighter.", "search": "The learned potential PET-MAD relaxed 112 starts, which were made by docking it at random sites. It then tried 96 changes to the lowest. Another learned potential relaxed 144 more starts. DFT relaxed 5 of the proposed structures.", "known_errors": ["Against 9 binding energies of H, O and small molecules on Ru, Rh and Ir, derived from measurements, the mean absolute error was 0.33 eV (29% of the mean size) in rev-vdW-DF2, 0.49 (43%) in r²SCAN+rVV10, 0.33 (29%) in optB88-vdW and 0.29 (25%) in RPBE. In rev-vdW-DF2, all of them were too strong. RPBE's error is mostly that of NH₃ and two alkanes, which it binds too weakly or not at all. In rev-vdW-DF2, 7 differences between them of over 0.2 eV (0.61 on average) were 25% off, and 100% had the right sign. So rev-vdW-DF2 missed our pass mark (0.2 eV and 25%, with differences under 50% off and 85% right in sign). Trends between faces are barely tested. No measured case had a halogen, a precursor or a large ligand, or was on Mo or a compound.", "In all 26 whole reactions that were checked against tabulated enthalpies (of metal halides, carbonyls and RuO₄), all four methods put the way from the gaseous precursor to the film too far uphill, by a mean 1.6 to 1.9 eV a molecule (47% to 57% of the mean size). Their spread doesn't show this error, and how it's shared among the steps is unknown.", "A random 75 early fragments were searched again, about three times as hard and from another seed. In rev-vdW-DF2 that found a state over 0.1 eV lower (3% of a mean formation energy) in 6 of them, by at most 0.8 eV. The larger ones among them had had about 50 to 65 starts on PET-MAD, where later ones have 112."], "first_starts_that_became_something_else_on_PET-MAD": {"AlF* + CH3CH(CH2)CH3*": 3}, "formation_energy_eV": {"reaction": "Al(solid) + 4 CH4(g) + HF(g) → Al(CH3CH(CH2)CH3)F* + 4 H2(g)", "rev-vdW-DF2": -0.51, "r²SCAN+rVV10": -0.36, "optB88-vdW": -0.8, "RPBE": 0.74, "range": "1.54 eV, 256% of their mean size (0.44 eV without RPBE)", "signs": "differ, but only by RPBE's"}, "in_rev-vdW-DF2": {"bonded": "Al to 4 Al; F to 1 Al", "bonds_to_the_slab_Å": {"Al1–Al(s)": [2.7, 2.79, 2.81, 2.99], "F15–Al(s)": [1.83]}, "own_bonds_Å": {"Al1–C2": 1.98, "C2–C5": 1.54, "C5–C7": 1.53, "C5–C11": 1.53, "Al1–F15": 1.9}, "bader_charge_e": -0.53, "bader_charges_e": {"Al1": 1.16, "C2": -0.66, "C5": 0.09, "C7": 0.02, "C11": 0.02, "F15": -0.98}, "work_function_eV": {"clean": 4.22, "with_it": 4.21}, "largest_move_of_a_slab_atom_Å": 0.16, "structure_Å": "Al1 0.00 0.00 2.02; C2 0.19 0.04 4.00; H3 -0.18 -0.93 4.37; H4 -0.52 0.80 4.37; C5 1.60 0.32 4.55; H6 1.54 0.30 5.65; C7 2.10 1.71 4.13; H8 2.21 1.77 3.04; H9 1.39 2.50 4.44; H10 3.08 1.93 4.58; C11 2.59 -0.77 4.12; H12 3.58 -0.60 4.57; H13 2.72 -0.78 3.03; H14 2.25 -1.77 4.42; F15 -1.85 -0.36 1.80; Al(s) -2.16 -0.41 0.00; Al(s) 0.33 -1.99 0.09; Al(s) -0.46 1.98 0.08; Al(s) 1.77 0.37 0.01"}, "run_times": ["a search for a fragment's poses with the learned potential PET-MAD (99 atoms): 829 s on 16 vCPUs (AMD EPYC).", "relaxations with a learned potential, and not DFT (99 atoms): 46 s on one shared H100.", "rev-vdW-DF2 relaxation of a slab, 6 runs (84 to 99 atoms): 53 to 418 s each on 16 vCPUs (AMD EPYC, Intel Xeon).", "rev-vdW-DF2 single point on a slab, with a search for lower electronic states, 3 runs (84 to 99 atoms): 37 to 885 s each on 16 vCPUs (AMD EPYC, Intel Xeon).", "r²SCAN+rVV10 single point on a slab, with a search for lower electronic states, 2 runs (84 to 99 atoms): 129 to 130 s each on 16 vCPUs (AMD EPYC).", "optB88-vdW single point on a slab, with a search for lower electronic states, 2 runs (84 to 99 atoms): 68 to 73 s each on 16 vCPUs (Intel Xeon).", "RPBE single point on a slab, with a search for lower electronic states, 2 runs (84 to 99 atoms): 44 to 76 s each on 16 vCPUs (Intel Xeon).", "rev-vdW-DF2 force constants of an adsorbate by finite differences in the DFT code, 3 runs (99 atoms): 365 to 935 s each on 16 vCPUs (AMD EPYC, Intel Xeon)."]}